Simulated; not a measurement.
{"material": "amorphous W₅₀B₄₀Ta₁₀", "nominal_atomic_percent": {"B": 40.0, "Ta": 10.0, "W": 50.0}, "how_its_cells_were_made": "The learned potential PET-MAD-S 1.6 cooled 6 melts of about 100 atoms (starting temperature 4500 K) at 120 K/ps, with its pressure corrected to DFT's, to 45% of their starting temperature, and then to 300 K in a few ps. VASP, in r²SCAN at one k-point, without spin, then relaxed each glass's atoms and volume at 0 K. So fast a quench leaves more disorder than a real glass has, and the composition may really crystallise or unmix.", "cell": "Number 2 of 6. One cell's values scatter about the glass's.", "atoms_in_the_cell": {"B": 40, "Ta": 10, "W": 50}, "structure": {"method": "A learned potential's quench, relaxed in r²SCAN by VASP.", "cubic_cell_side_angstrom": 10.731, "positions_angstrom": {"B": [[4.96, 10.17, 9.08], [5.01, 7.35, 1.52], [1.95, 1.87, 0.95], [0.35, 9.73, 6.49], [4.69, 5.33, 1.41], [3.36, 10.66, 9.72], [5.59, 2.14, 3.15], [7.36, 2.07, 3.2], [3.15, 2.99, 6.89], [10.54, 8.77, 3.62], [10.36, 8.97, 7.83], [2.33, 5.67, 6.32], [2.72, 5.34, 4.66], [3.65, 2.46, 0.49], [2.44, 4.83, 9.69], [8.13, 4.6, 2.99], [5.91, 1.47, 6.1], [3.47, 8.44, 1.77], [2.59, 3.52, 5.17], [9.73, 1.6, 6.31], [6.79, 3.3, 9.42], [1.45, 6.19, 1.98], [1.85, 4.93, 3.23], [6.99, 4.86, 10.17], [1.32, 0.53, 2.5], [7.38, 9.29, 6.55], [7.88, 5.17, 4.65], [10.37, 6.13, 8.6], [9.02, 8.28, 10.48], [8.22, 10.54, 0.94], [0.1, 9.99, 2.23], [7.22, 7.95, 3.6], [1.76, 6.43, 9.1], [2.21, 0.6, 4.14], [1.14, 1.09, 10.31], [3.78, 10.42, 4.18], [5.23, 6.48, 6.74], [10.14, 3.31, 6.78], [7.14, 9.22, 4.76], [9.53, 6.65, 10.04]], "Ta": [[5.3, 1.43, 10.18], [5.63, 8.26, 7.97], [9.3, 3.04, 4.54], [9.41, 1.38, 2.16], [1.0, 6.95, 4.27], [8.53, 7.62, 8.21], [6.52, 3.59, 1.46], [7.85, 0.64, 5.06], [3.76, 0.91, 2.21], [1.01, 7.4, 7.08]], "W": [[5.27, 9.96, 5.74], [1.07, 4.5, 7.92], [1.4, 2.58, 3.31], [10.46, 4.67, 2.5], [10.47, 1.95, 8.6], [7.93, 2.65, 7.23], [6.49, 0.47, 1.81], [3.69, 5.91, 8.13], [9.37, 8.57, 5.67], [3.99, 1.75, 5.03], [8.59, 9.61, 3.03], [4.78, 9.35, 0.33], [1.32, 10.51, 8.46], [9.09, 10.64, 7.6], [9.03, 6.72, 3.62], [7.28, 8.11, 1.36], [6.27, 5.94, 3.13], [2.45, 9.89, 5.94], [10.66, 2.87, 0.37], [2.06, 9.21, 3.26], [3.84, 0.71, 7.63], [7.21, 9.64, 9.92], [6.61, 5.27, 7.94], [5.22, 3.02, 7.66], [4.11, 3.89, 3.3], [8.39, 5.64, 0.96], [0.59, 4.61, 5.28], [4.68, 4.25, 10.14], [3.48, 6.58, 2.98], [10.68, 0.19, 4.52], [6.6, 0.37, 7.85], [1.27, 1.93, 6.19], [2.54, 2.53, 9.13], [5.91, 6.77, 10.25], [5.22, 8.86, 3.26], [10.44, 7.76, 1.52], [0.47, 5.45, 10.71], [10.13, 10.47, 0.01], [6.55, 3.46, 4.8], [1.98, 9.8, 0.59], [4.45, 4.69, 5.8], [6.92, 7.08, 5.63], [3.09, 6.81, 0.24], [3.64, 7.5, 5.57], [2.48, 4.15, 1.17], [0.46, 8.1, 9.71], [9.04, 4.35, 9.22], [8.13, 1.57, 10.07], [3.13, 8.49, 8.82], [9.05, 5.37, 6.6]]}}, "density": {"method": "The volume that VASP's r²SCAN gave after the learned potential's quench.", "known_error": "Against 31 measured amorphous metals it was 3% high on average, and its root-mean-square error in a change was 9%.", "g_per_cm3": 15.4}, "resistivity": {"method": "Calculated by the Kubo–Greenwood formula, in r²SCAN without spin, by our plane-wave PAW DFT code, at 500 eV on a shifted 3×3×3 mesh. The formula's delta function is broadened to a half-width of 0.1 eV at 1/e of its height. The conductivity is averaged over the axes. The structure is VASP's relaxed one, with no thermal motion, so the temperature enters only by the Fermi function. Spin–orbit coupling, localisation beyond the cell, and a real sample's impurities, voids and surfaces are left out.", "known_error": "It narrowly missed our bar on 93 measured amorphous metals with under 40% of Mn, Fe and Co. It was about 10% low on average, and the root-mean-square error of the logarithm was 26% (32% among films), against 53% for one constant. By a split made afterwards, the 71 that are based on transition metals give 21% against 28%, with 83% of clearly different pairs in the right order, where our bar is 85%. All ten that measure over 300 µΩ cm came out at 0.4 to 0.7 of that. Only one of the 93 held nitrogen, and none was a boride or phosphide of an early transition metal.", "at_300_k_microohm_cm": 159.0, "at_other_broadenings_microohm_cm": {"0.05 eV": 184.0, "0.2 eV": 160.0, "0.4 eV": 158.0}, "notes_on_the_results": {"cautions": ["Among the checked alloys that were calculated at 100 to 200 µΩ cm, one constant did as well as this method (22%), so a small difference from another such alloy may not be real."]}}, "density_of_states": {"method": "Our sums over the same levels, in r²SCAN without spin, by our plane-wave PAW DFT code, each broadened by exp(−x²/s²) with s = 0.15 eV, and counting both spins.", "known_error": "It wasn't checked against measurements. A measured Sommerfeld coefficient is larger than the bare one, by the electrons' coupling to vibrations and spins.", "at_the_fermi_level_per_ev_and_atom": 0.41}, "run_times": ["r²SCAN ground state and Kubo–Greenwood sums in our DFT code (100 atoms): 129 s on 16 vCPUs (AMD EPYC)."]}